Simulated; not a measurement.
{"film": "Mo", "face": "Mo(110)", "precursor": "MoCp2Cl2", "co_reactants": ["N2H4"], "abbreviations": {"CpH": "cyclopentadiene, C5H6", "Cp": "cyclopentadienyl, C5H5"}, "about": "A calculated cycle of thermal atomic layer deposition (ALD), in growth on one face of the film itself, so it says nothing of nucleation on another material. Its values are calculated, and use a measurement only where they say so. The precursor and the process may never have been tried, and volatility wasn't calculated. * marks an adsorbed species, (g) a gas and (s) a solid. Formulas show which atoms are joined, and no multiple bonds.", "caveat": "In rev-vdW-DF2's tests of this slab with Cl, CO and an adatom, a finer k-mesh than the energies' moved an energy of adsorption by up to 0.03 eV (1.5%), a wider cell (where the site was the same) by 0.02 eV (0.8%), and more held layers by 0.02 eV (0.9%), where the percentages are of those energies' mean size. ", "series": ["Thermal ALD on Mo(110) with N2H4, in which the metal's precursor changes", "Thermal ALD on Mo(110) from MoCp2Cl2, in which the co-reactant changes", "Thermal ALD from MoCp2Cl2 and N2H4, in which the film or its face changes"], "conditions": "MoCp2Cl2 at 10 Pa for 2 s, then N2H4 at 100 Pa for 10 s, each followed by 5 s in vacuum.", "method": {"slab": "The slab was cut from the crystal at rev-vdW-DF2's lattice (a = 3.149 Å), and is 6.7 Å thick, with its lowest 50% of atoms held.", "dft": "Plane-wave PAW DFT in our DFT code. Each adsorbed fragment and each step was calculated alone on a slab about 11 to 14 Å wide. Learned potentials proposed poses and paths, and rev-vdW-DF2 gave the structures and the adsorbates' harmonic vibrations. r²SCAN+rVV10, optB88-vdW and RPBE are single points on those. optB88-vdW is close kin to rev-vdW-DF2, so their agreement shows little. RPBE has no dispersion, and can leave a molecule unbound on those structures, which acts as a false barrier to its landing, so its kinetics means little for bulky precursors.", "network": "The steps were listed by rule: the loss of each ligand, the scissions of small fragments, chosen transfers of H and of ligands, and the ways to volatile products. A step outside that list may be faster. A metal complex or silane that any of our cycles doses is taken only in the pose in which it lands, even where a step makes it on the face. Some have a form that is lower by 0.2 to about 2 eV, so such a step can be far too slow. A larger ligand breaks down only by the one or two routes that a rough search with the learned potential PET-MAD found easiest, and takes H in one order. That choice matters: for one Ru precursor, adding other cycles' carbon fragments cut the growth 7 to 600 times, and the precursor's own deposition thousands of times.", "rates": "Harmonic transition-state theory, on the adsorbates' own modes less a saddle's lowest, with those under 50 cm⁻¹ raised to that, and ideal gases with their full entropy. There's no tunnelling, and equivalent paths count once. Diffusion and a molecule's landing in its adsorbed state are assumed to have no barrier. An atom joins or leaves a solid, with no barrier, as a bare adatom. On a flat face a lone one usually lies well above the solid, so the last ligand may leave more easily at a real step or island. A metal atom can also do so with one of the face's O, as at a kink, and in a further run with one halogen. Either can give etching, which may or may not be real. Where DFT's layers of a compound film's own elements, or of Al or Zn, gather into islands, atoms also pass straight between those and the solids, which can speed etching as well as growth, though a step's values are a lone adatom's. Other atoms first have to leave theirs.", "simulation": "Our own mean-field rate equations, with 15 sites a nm² and nothing fitted to measurements, ran from the clean face for up to 100 cycles. Residues can go on building up for thousands, so even a growth that isn't marked as still changing may later fall, or stop. By-products never return, one with a metal, Si or B but no C or H leaves no faster than its vapour pressure in that functional allows (where it isn't also a reactant, and the calculated solids and 100 Pa of O2 can make it up; RPBE's is often many powers of ten above the others', and can give false etching), and the face keeps its structure. In a cycle, residues stay on top and block the face, and a solid that their chemical potentials favour is only noted. The precursor was also run by itself, on the steps that all its cycles on this face share, and once more with its metal's carbides, nitrides, oxides and phosphides free to grow and one atomic layer of the film within reach. Any carbon of its own can also become graphite, with no barrier, in a third such run, and in no other. In those three its own O, and its N except on a nitride, are crowded as its other fragments are. No other solid has a surface of its own, so the model can miss the growth of an oxide that ends a real window. The cycles ended sooner only where they repeated exactly, or were very slow to integrate. Any others are marked as still changing if their deposit varied by over 5% plus 0.005 atoms a nm² in the last 30, unless they swing. A swing's mean can depend on the time steps. Bare foreign adatoms that are under 1e-20 a site name no solid, unless the face also holds islands of them, or bare carbon chains.", "crowding": "A fragment's binding weakens as in DFT's layers of it, or of one with the same two or more atoms other than H, and steeply beyond the densest, which a small cell can make too sharp for a large ligand. Any other, and NH3, is raised by the layer's spreading pressure times its van der Waals footprint, and if it's volatile by at most its binding. Any attraction in DFT's layers is left out, unless single atoms gather into islands. A gas with a calculated vapour pressure counts as volatile above 1e-4 Pa, a sharp switch that can itself start or stop the growth. Only this cycle's own layers lend their curves, so another cycle on this face may crowd the same fragment differently. A molecule that may lie on top of the layer takes almost no room, so one that evaporates slowly can pile up past a layer. A metal complex's saddle is raised as its reactants are, and any other by the mean of its two sides. There are no hydrogen bonds between unlike species, so NH3 and H2O are hindered too much. In 5678 of our rev-vdW-DF2 calculations of a fragment or a saddle in a layer of another, made after this rule was chosen, the mean rise was 0.52 eV, and 0.80 eV by this rule, whose mean error was 0.50 eV (77% of the rises' mean size). 40% of those layers were of O, CO, Cl or F, and 75% on pure metals. A full layer can jam, since a step's products need their whole size in it, which can give a false lack of growth. Growth can be very sensitive to those sizes: making one residue 7% smaller cut one cycle's a hundredfold, and giving fragments that differ only in H their own sizes, in place of one, moved some onsets by over 200 K, in several functionals alike. The model also assumes that H crowds only H, that bare metal atoms crowd only each other, that a co-reactant's own O, N, halogen, Si, B, Al or Zn species crowd only each other (but for O beside a halide or oxide precursor), and that all the rest crowd each other. In DFT's layers those groups do crowd each other. The assumption stands in for a real layer's defects and for reactions on top of it, so the groups' amounts can add up to more than a real face holds. One further run has a single group. Where a layer was calculated in two cells, and its lone fragment binds more strongly in the wider one than in the narrower, that gain is left out, as is any smaller repulsion."}, "checks_against_measurements": ["This model missed our pass mark against published processes (70% of each outcome right, and temperatures within 50 K, better than guessing their median and 75% in order). So did an earlier version, whose cases guided its changes. It ran at its own doses, on flat faces, and is fitted to no case, but wasn't built blind to any. Growth counted, self-limited or not, at any temperature that the paper tried, unless one foreign solid stayed favoured. The figures are rev-vdW-DF2's. Its new cases are too few for a pass. Of 6 processes that grew the metal, it grew it in 3, but all of those are just old cases with one more dose. In 6 that grew an oxide or a nitride, it grew no metal, but nothing else either. For 7 precursors, its temperatures of decomposition were a mean 219 K from the published ones (42% of the absolute temperature; +162 K with its sign), or 120 K (23%; +40 K) if their carbon can become graphite, against 85 K for guessing their median. Many of the published ones are only upper bounds, and one is disputed. On the old cases, which are no test of the changes, it grew the metal in 19 of the 24 that did (RPBE in 4, and rev-vdW-DF2 in 2 if every adsorbate crowds every other), and wrongly in 3 of the 11 that didn't. It was off by 78 K (16%; +58 K) in 18 lowest reported temperatures of growth, against 47 K for guessing, and by 267 K (50%; +255 K) in 8 of decomposition, or 126 K (24%; +37 K) with graphite, against 86 K. Temperatures outside 50 to 650 °C count as those ends, and without graphite 9 of the 15 precursors didn't decompose below 650 °C. Most of the processes that grew the metal burn the ligands of Ru, Rh or Ir, and none confirms the model's growth from a chloride, or of a silicide or an aluminide.", "Against the tabulated enthalpies of 26 whole reactions of 12 precursors (halides, carbonyls and RuO₄), for each molecule of precursor, the mean absolute error was 1.57 eV (47% of the mean size) in rev-vdW-DF2, 1.59 (47%) in r²SCAN+rVV10, 1.94 (57%) in optB88-vdW and 1.76 (52%) in RPBE. Every one was too far uphill in every method, so the methods' spread doesn't show this error. VASP repeated three of them in all but RPBE, and was a further 0.05 to 0.36 eV uphill (2% to 13% of the error). In rev-vdW-DF2, 93 differences between them of over 0.3 eV (5.1 on average) were 15% off, and 95% had the right sign. So rev-vdW-DF2 missed our pass mark (0.5 eV and 15%). For 3 that burn two precursors' ligands, the mean absolute error was 5.53 eV (8.9% of the mean size) in rev-vdW-DF2, 4.46 (7.1%) in r²SCAN+rVV10, 5.67 (9.1%) in optB88-vdW and 4.88 (7.8%) in RPBE. So rev-vdW-DF2 missed our pass mark (the same).", "Against 15 barriers of small molecules on Ru, Rh, Ir and NiAl, derived from measurements (three are those of functionals that match molecular beams, one of them RPBE), the mean absolute error was 0.41 eV (46% of the mean size) in rev-vdW-DF2, 0.50 (55%) in r²SCAN+rVV10, 0.35 (39%) in optB88-vdW and 0.16 (18%) in RPBE. On average rev-vdW-DF2 put the 7 from the gas 0.56 eV (77%) too low, the 5 splittings on the surface 0.29 eV (31%) too low and the 3 recombinations 0.28 eV (22%) too high. In rev-vdW-DF2, 29 differences between them of over 0.2 eV (0.87 on average) were 58% off, and 86% had the right sign. So rev-vdW-DF2 missed our pass mark (0.2 eV and 25%, with differences under 50% off and 85% right in sign). RPBE met it. Trends between faces are barely tested. No measured case had a halogen, a precursor or a large ligand, or was on Mo or a silicide.", "Against 9 binding energies of H, O and small molecules on Ru, Rh and Ir, derived from measurements, the mean absolute error was 0.33 eV (29% of the mean size) in rev-vdW-DF2, 0.49 (43%) in r²SCAN+rVV10, 0.33 (29%) in optB88-vdW and 0.29 (25%) in RPBE. In rev-vdW-DF2, all of them were too strong. RPBE's error is mostly that of NH₃ and two alkanes, which it binds too weakly or not at all. In rev-vdW-DF2, 7 differences between them of over 0.2 eV (0.61 on average) were 25% off, and 100% had the right sign. So rev-vdW-DF2 missed our pass mark (0.2 eV and 25%, with differences under 50% off and 85% right in sign). Trends between faces are barely tested. No measured case had a halogen, a precursor or a large ligand, or was on Mo or a compound."], "this_network": {"fragments": 74, "steps": {"with a saddle": 94, "with no saddle on their lowest proposed path": 3, "with an estimated top": 9, "dropped, since a fragment of theirs falls apart by itself": 1, "left out for want of a value": 1}, "layers": 14, "left_out": ["MoCl* + H* → Mo* + HCl*"]}, "how_steps_are_given": "Each functional's list is the reaction energy and the barrier (electronic, in eV), and log10 of the rate constant per second at 200, 300 and 400 °C. All are for the bare face, and count from reactants that lie apart, so crowding changes them. A rate is the constant times each reactant's coverage, and a landing's is for one site at its dose's pressure. The bonds and the prefactor are rev-vdW-DF2's, and the prefactor goes with the electronic barrier at 300 °C. The lists of fastest steps rank only scissions, chosen transfers and desorption, and not additions or most other reverse steps, which may be faster.", "cycle": {"simulation": "rev-vdW-DF2's at 500 °C", "outcome": "self-limited growth, with solid MoC favoured", "its last cycle's balance for each Mo atom, to two figures, without traces but with side reactions, which an endless supply of gas can make huge": "1.7 MoCp2Cl2(g) + 300 N2H4(g) → Mo(s) + 0.73 MoCl4(g) + 17 HCN(g) + 600 H2(g) + 290 N2(g) + 0.54 HCl(g)", "doubt": "For its gases to leave at 500 °C, the model's crowding has to weaken their binding: MoCl4's by at least 2.7 eV. On a real face they may stay, or react in another way.", "route": "One closed route along that cycle's net flows, for one unit of Mo. Others run beside it, so its net reaction needn't be the balance.", "net": {"reaction": "2 MoCp2Cl2(g) + 10 N2H4(g) → Mo(s) + MoCl4(g) + 20 HCN(g) + 20 H2(g)", "electronic energy, and free energy at 200, 300 and 400 °C with each gas at 1 bar, in eV": {"rev-vdW-DF2": [23.19, -2.71, -6.89, -11.14], "r²SCAN+rVV10": [26.07, 0.17, -4.01, -8.26], "optB88-vdW": [21.07, -4.82, -9.01, -13.25], "RPBE": [18.08, -7.82, -12.01, -16.25]}, "agreement": "The functionals agree on the sign at 300 °C, where they differ by up to 8.00 eV, or 100% of its mean size.", "by_other_methods": {"about": "Enthalpy at 298 K, partly from measurement. The gases and the solid's free atoms are in each method, in Gaussians, with rev-vdW-DF2's vibrations. The atoms condense by their elements' measured enthalpies of sublimation (CRC Handbook, 2000), and a compound forms from its elements in rev-vdW-DF2. It has no spin–orbit coupling, whose lowering of a heavy atom would put deposition further downhill. No rate or simulation uses it. Against the tabulated enthalpies of 12 reductions of gaseous halides and oxides by H₂, the mean absolute error was 0.46 eV (20% of the mean size) in ωB97M-V, 0.55 (23%) in ωB97M(2) and 0.35 (15%) in CCSD(T). So ωB97M-V missed our pass mark (0.5 eV and 15%). On the 26 reactions by which the slabs' methods were checked, the mean absolute error was 0.72 eV (21% of the mean size) in ωB97M-V, 0.85 (25%) in ωB97M(2) and 0.32 (9.4%) in CCSD(T). On the 3 that burn ligands, the mean absolute error was 1.68 eV (2.7% of the mean size) in ωB97M-V, 1.68 (2.7%) in ωB97M(2) and 0.32 (2.1%) in CCSD(T) (on the 1 that gave a value). No scored case had Rh or Ir.", "enthalpy_at_25_°C_eV": {"CCSD(T)": 13.71, "ωB97M-V": 16.19, "ωB97M(2)": 15.32}}}, "doses": [{"dose": "MoCp2Cl2", "sum": "2 MoCp2Cl2(g) → Mo(s) + MoCl4(g) + 10 H2(g) + 8 C2* + 4 C*", "steps": [{"step": "MoCp2Cl2(g) → MoCp2Cl2*", "times": "2", "rev-vdW-DF2": [-3.28, 0.0, 3.7, 3.6, 3.6], "r²SCAN+rVV10": [-3.61, 0.0, 3.7, 3.6, 3.6], "optB88-vdW": [-3.09, 0.0, 3.7, 3.6, 3.6], "RPBE": [-0.93, 0.0, 3.7, 3.6, 3.6]}, {"step": "MoCp2Cl2* → MoCpCl2* + (Cp)*", "note": "Its top isn't a converged saddle, but is held where a learned potential's was. In DFT further bonds parted beyond its top.", "rev-vdW-DF2": [-2.91, 0.1, 11.6, 11.8, 12.0], "r²SCAN+rVV10": [-3.16, 0.11, 11.6, 11.8, 11.9], "optB88-vdW": [-2.91, 0.08, 11.9, 12.0, 12.2], "RPBE": [-2.74, 0.1, 11.7, 11.9, 12.0], "log10_prefactor": 12.7}, {"step": "MoCp2Cl2* → MoCp2* + 2 Cl*, with no saddle by assumption", "note": "Many starts of MoCp2Cl2* fell apart as they relaxed on the learned potential PET-MAD, so the simulation lets it split and rejoin with no saddle, beside any path that has one. DFT didn't test that.", "reaction_energy_eV": {"rev-vdW-DF2": -3.55, "r²SCAN+rVV10": -3.77, "optB88-vdW": -3.45, "RPBE": -3.28}}, {"step": "MoCp2* → Mo(Cp)* + (Cp)*", "rev-vdW-DF2": [-0.1, 0.43, 8.1, 9.0, 9.7], "r²SCAN+rVV10": [-0.09, 0.48, 7.5, 8.6, 9.3], "optB88-vdW": [-0.06, 0.29, 9.6, 10.3, 10.8], "RPBE": [0.15, 0.16, 11.0, 11.4, 11.8], "bonds_at_the_saddle": "Mo–C 3.42 Å", "log10_prefactor": 12.8}, {"step": "MoCpCl2* → MoCl2* + (Cp)*", "note": "Its top isn't a converged saddle, but is held where a learned potential's was.", "rev-vdW-DF2": [-0.51, 0.82, 4.1, 5.5, 6.5], "r²SCAN+rVV10": [-0.42, 0.93, 3.0, 4.6, 5.7], "optB88-vdW": [-0.47, 0.88, 3.6, 5.0, 6.1], "RPBE": [-0.43, 1.11, 1.1, 3.0, 4.3], "log10_prefactor": 12.7}, {"step": "Mo(Cp)* → Mo* + (Cp)*", "rev-vdW-DF2": [-0.03, 0.15, 11.0, 11.3, 11.5], "r²SCAN+rVV10": [-0.05, 0.18, 10.7, 11.1, 11.3], "optB88-vdW": [-0.07, 0.11, 11.4, 11.7, 11.9], "RPBE": [-0.12, 0.11, 11.4, 11.6, 11.8], "bonds_at_the_saddle": "Mo–C 3.27 Å", "log10_prefactor": 12.6}, {"step": "(Cp)* → CHCHCHCHCH*", "times": "4", "rev-vdW-DF2": [-0.53, 0.63, 6.7, 7.8, 8.6], "r²SCAN+rVV10": [-0.61, 0.65, 6.6, 7.7, 8.5], "optB88-vdW": [-0.52, 0.66, 6.4, 7.6, 8.4], "RPBE": [-0.46, 0.69, 6.2, 7.4, 8.2], "bonds_at_the_saddle": "C–C 2.00 Å", "log10_prefactor": 13.4}, {"step": "CHCHCHCHCH* → CHCHCCHCH* + H*", "times": "4", "rev-vdW-DF2": [-0.44, 0.43, 10.5, 11.0, 11.4], "r²SCAN+rVV10": [-0.53, 0.4, 10.7, 11.2, 11.6], "optB88-vdW": [-0.42, 0.48, 9.9, 10.5, 11.0], "RPBE": [-0.38, 0.49, 9.8, 10.5, 10.9], "bonds_at_the_saddle": "C–H 1.54 Å", "log10_prefactor": 14.8}, {"step": "CHCHCCHCH* → CHCHC* + C2H2*", "times": "4", "rev-vdW-DF2": [-0.74, 0.59, 7.0, 8.1, 8.9], "r²SCAN+rVV10": [-0.89, 0.61, 6.8, 7.9, 8.7], "optB88-vdW": [-0.68, 0.65, 6.4, 7.6, 8.4], "RPBE": [-0.75, 0.61, 6.9, 8.0, 8.8], "bonds_at_the_saddle": "C–C 1.98 Å", "log10_prefactor": 13.3}, {"step": "MoCl2* + 2 Cl* → MoCl4*, with no saddle by assumption", "note": "Many starts of MoCl4* fell apart as they relaxed on the learned potential PET-MAD, so the simulation lets it split and rejoin with no saddle, beside any path that has one. DFT didn't test that.", "reaction_energy_eV": {"rev-vdW-DF2": 0.99, "r²SCAN+rVV10": 0.95, "optB88-vdW": 0.99, "RPBE": 1.17}}, {"step": "MoCl4* → MoCl4(g)", "rev-vdW-DF2": [5.74, 5.74, -42.1, -31.6, -24.3], "r²SCAN+rVV10": [5.91, 5.91, -43.9, -33.1, -25.5], "optB88-vdW": [5.64, 5.64, -41.0, -30.7, -23.5], "RPBE": [3.59, 3.59, -19.2, -12.7, -8.2], "log10_prefactor": 18.9}, {"step": "CHCHC* → CHC* + CH*", "times": "4", "rev-vdW-DF2": [-0.91, 0.38, 9.2, 9.9, 10.3], "r²SCAN+rVV10": [-1.03, 0.37, 9.4, 10.0, 10.4], "optB88-vdW": [-0.91, 0.4, 9.0, 9.7, 10.2], "RPBE": [-0.94, 0.39, 9.2, 9.8, 10.3], "bonds_at_the_saddle": "C–C 1.86 Å", "log10_prefactor": 13.2}, {"step": "C2H2* → CHC* + H*", "times": "4", "rev-vdW-DF2": [-0.03, 1.07, 3.5, 5.3, 6.5], "r²SCAN+rVV10": [-0.08, 1.12, 3.0, 4.8, 6.1], "optB88-vdW": [-0.01, 1.1, 3.2, 5.0, 6.3], "RPBE": [0.01, 1.12, 3.0, 4.9, 6.2], "bonds_at_the_saddle": "C–H 1.69 Å", "log10_prefactor": 14.7}, {"step": "CHC* → C2* + H*", "times": "8", "rev-vdW-DF2": [-0.15, 1.0, 3.8, 5.5, 6.6], "r²SCAN+rVV10": [-0.21, 1.02, 3.6, 5.3, 6.5], "optB88-vdW": [-0.14, 1.05, 3.3, 5.1, 6.3], "RPBE": [-0.1, 1.05, 3.3, 5.0, 6.3], "bonds_at_the_saddle": "C–H 1.39 Å", "log10_prefactor": 14.3}, {"step": "CH* → C* + H*", "times": "4", "rev-vdW-DF2": [-0.01, 1.11, 2.3, 4.2, 5.5], "r²SCAN+rVV10": [-0.03, 1.18, 1.5, 3.5, 4.9], "optB88-vdW": [0.04, 1.17, 1.6, 3.6, 5.0], "RPBE": [0.16, 1.24, 0.9, 3.0, 4.5], "bonds_at_the_saddle": "C–H 1.53 Å", "log10_prefactor": 13.9}, {"step": "2 H* → H2*, with no saddle by assumption", "times": "10", "note": "Many starts of H2* fell apart as they relaxed on the learned potential PET-MAD, so the simulation lets it split and rejoin with no saddle, beside any path that has one. DFT didn't test that.", "reaction_energy_eV": {"rev-vdW-DF2": 1.01, "r²SCAN+rVV10": 1.13, "optB88-vdW": 0.99, "RPBE": 0.95}}, {"step": "H2* → H2(g)", "times": "10", "rev-vdW-DF2": [0.4, 0.4, 10.5, 11.1, 11.6], "r²SCAN+rVV10": [0.49, 0.49, 9.5, 10.3, 10.9], "optB88-vdW": [0.35, 0.35, 11.0, 11.6, 11.9], "RPBE": [0.21, 0.21, 12.6, 12.8, 13.0], "log10_prefactor": 14.7}, {"step": "Mo* → Mo(s)", "reaction_energy_eV": {"rev-vdW-DF2": -1.12, "r²SCAN+rVV10": -1.18, "optB88-vdW": -1.03, "RPBE": -0.99}}]}, {"dose": "N2H4", "sum": "10 N2H4(g) + 8 C2* + 4 C* → 20 HCN(g) + 10 H2(g)", "steps": [{"step": "N2H4(g) → N2H4*", "times": "10", "rev-vdW-DF2": [-1.73, 0.0, 5.2, 5.1, 5.1], "r²SCAN+rVV10": [-1.88, 0.0, 5.2, 5.1, 5.1], "optB88-vdW": [-1.71, 0.0, 5.2, 5.1, 5.1], "RPBE": [-0.91, 0.0, 5.2, 5.1, 5.1]}, {"step": "N2H4* → NH2NH* + H*", "times": "10", "rev-vdW-DF2": [-1.25, 0.58, 8.2, 9.0, 9.6], "r²SCAN+rVV10": [-1.34, 0.59, 8.1, 8.9, 9.5], "optB88-vdW": [-1.24, 0.63, 7.7, 8.6, 9.2], "RPBE": [-1.12, 0.69, 7.0, 8.0, 8.7], "bonds_at_the_saddle": "N–H 1.30 Å", "log10_prefactor": 14.1}, {"step": "NH2NH* → NHNH* + H*", "times": "10", "rev-vdW-DF2": [-0.79, 0.97, 5.1, 6.6, 7.6], "r²SCAN+rVV10": [-0.88, 1.0, 4.8, 6.3, 7.4], "optB88-vdW": [-0.76, 1.02, 4.6, 6.1, 7.3], "RPBE": [-0.65, 1.1, 3.8, 5.5, 6.7], "bonds_at_the_saddle": "N–H 1.45 Å", "log10_prefactor": 15.1}, {"step": "NHNH* → 2 NH*", "times": "10", "rev-vdW-DF2": [-2.44, 0.22, 11.5, 11.9, 12.1], "r²SCAN+rVV10": [-2.61, 0.25, 11.3, 11.7, 12.0], "optB88-vdW": [-2.48, 0.2, 11.8, 12.1, 12.3], "RPBE": [-2.42, 0.23, 11.4, 11.8, 12.1], "bonds_at_the_saddle": "N–N 1.80 Å", "log10_prefactor": 13.9}, {"step": "C2* → 2 C*", "times": "8", "rev-vdW-DF2": [0.13, 1.78, -5.2, -2.0, 0.3], "r²SCAN+rVV10": [0.1, 1.82, -5.6, -2.3, 0.1], "optB88-vdW": [0.21, 1.78, -5.1, -1.9, 0.4], "RPBE": [0.35, 1.74, -4.7, -1.5, 0.7], "bonds_at_the_saddle": "C–C 2.06 Å", "log10_prefactor": 13.7}, {"step": "NH* → H* + N*", "times": "20", "rev-vdW-DF2": [-0.2, 1.16, 2.6, 4.5, 5.9], "r²SCAN+rVV10": [-0.25, 1.21, 2.1, 4.1, 5.5], "optB88-vdW": [-0.2, 1.22, 2.0, 4.0, 5.4], "RPBE": [-0.2, 1.19, 2.4, 4.3, 5.7], "bonds_at_the_saddle": "N–H 1.30 Å", "log10_prefactor": 14.8}, {"step": "C* + N* → CN*", "times": "20", "rev-vdW-DF2": [0.51, 1.96, -7.7, -4.1, -1.5], "r²SCAN+rVV10": [0.58, 2.09, -9.1, -5.2, -2.5], "optB88-vdW": [0.52, 1.95, -7.5, -4.0, -1.4], "RPBE": [0.43, 1.84, -6.4, -3.0, -0.6], "bonds_at_the_saddle": "C–N 1.88 Å", "log10_prefactor": 13.2}, {"step": "CN* + H* → HCN*", "times": "20", "rev-vdW-DF2": [0.12, 1.24, 0.5, 2.8, 4.4], "r²SCAN+rVV10": [0.18, 1.32, -0.4, 2.1, 3.8], "optB88-vdW": [0.11, 1.25, 0.4, 2.7, 4.3], "RPBE": [0.08, 1.24, 0.5, 2.8, 4.4], "bonds_at_the_saddle": "C–H 1.65 Å", "log10_prefactor": 13.7}, {"step": "HCN* → HCN(g)", "times": "20", "rev-vdW-DF2": [3.36, 3.36, -18.3, -12.1, -7.8], "r²SCAN+rVV10": [3.65, 3.65, -21.4, -14.7, -10.0], "optB88-vdW": [3.23, 3.23, -16.9, -11.0, -6.8], "RPBE": [2.58, 2.58, -9.9, -5.2, -1.9], "log10_prefactor": 17.4}, {"step": "2 H* → H2*, with no saddle by assumption", "times": "10", "values": "as above"}, {"step": "H2* → H2(g)", "times": "10", "values": "as above"}]}]}, "competing_reactions": {"fastest_steps_of_each_reactant_and_ligand": {"MoCp2Cl2*": [{"step": "MoCp2Cl2* → Mo(cyclo[CCHCHCHCH])CpCl2* + H*", "note": "In DFT further bonds parted beyond its top.", "rev-vdW-DF2": [-3.82, 0.02, 13.0, 13.1, 13.1], "r²SCAN+rVV10": [-4.05, 0.02, 13.0, 13.1, 13.1], "optB88-vdW": [-3.72, 0.03, 13.0, 13.0, 13.0], "RPBE": [-3.12, 0.03, 13.0, 13.0, 13.0], "bonds_at_the_saddle": "C–H 1.42 Å", "log10_prefactor": 13.2}, {"step": "MoCp2Cl2* → MoCp2* + 2 Cl*, with no saddle by assumption", "values": "as above"}, {"step": "MoCp2Cl2* → MoCpCl2* + (Cp)*", "values": "as above"}, {"step": "MoCp2Cl2* → MoCp2Cl2(g)", "rev-vdW-DF2": [3.28, 3.28, -18.5, -12.2, -7.8], "r²SCAN+rVV10": [3.61, 3.61, -22.1, -15.1, -10.3], "optB88-vdW": [3.09, 3.09, -16.6, -10.6, -6.4], "RPBE": [0.93, 0.93, 6.5, 8.5, 9.8], "log10_prefactor": 16.6}], "N2H4*": [{"step": "N2H4* → 2 NH2*", "rev-vdW-DF2": [-2.65, 0.28, 11.2, 11.6, 11.9], "r²SCAN+rVV10": [-2.78, 0.39, 10.0, 10.7, 11.1], "optB88-vdW": [-2.7, 0.24, 11.6, 12.0, 12.2], "RPBE": [-2.57, 0.27, 11.3, 11.7, 12.0], "bonds_at_the_saddle": "N–N 1.79 Å", "log10_prefactor": 14.1}, {"step": "N2H4* → NH2NH* + H*", "values": "as above"}, {"step": "N2H4* → N2H4(g)", "rev-vdW-DF2": [1.73, 1.73, -0.6, 2.5, 4.6], "r²SCAN+rVV10": [1.88, 1.88, -2.1, 1.2, 3.5], "optB88-vdW": [1.71, 1.71, -0.3, 2.6, 4.7], "RPBE": [0.91, 0.91, 8.2, 9.7, 10.7], "log10_prefactor": 17.7}], "(Cp)*": [{"step": "(Cp)* → CHCHCHCHCH*", "values": "as above"}, {"step": "(Cp)* → cyclo[CCHCHCHCH]* + H*", "rev-vdW-DF2": [-0.31, 0.75, 6.2, 7.3, 8.2], "r²SCAN+rVV10": [-0.41, 0.75, 6.2, 7.4, 8.2], "optB88-vdW": [-0.29, 0.8, 5.7, 6.9, 7.8], "RPBE": [-0.27, 0.78, 5.9, 7.1, 8.0], "bonds_at_the_saddle": "C–H 1.51 Å", "log10_prefactor": 14.0}]}, "the_precursor_alone": {"about": "One dose and purge of the precursor on the clean face at 400 °C, in rev-vdW-DF2's simulation.", "gases_given_off_less_taken_up_per_nm2": {"H2(g)": 5.6, "MoCp2Cl2(g)": -1.1}, "left_on_each_nm2": {"C2*": 5.2, "Cl*": 2.2, "C*": 0.76}, "one_of_its_routes": "MoCp2Cl2(g) → Mo(s) + 5 H2(g) + 5 C2* + 2 Cl*", "steps": [{"step": "MoCp2Cl2(g) → MoCp2Cl2*", "values": "as above"}, {"step": "MoCp2Cl2* → MoCp2* + 2 Cl*, with no saddle by assumption", "values": "as above"}, {"step": "MoCp2* → Mo(Cp)* + (Cp)*", "values": "as above"}, {"step": "Mo(Cp)* → Mo* + (Cp)*", "values": "as above"}, {"step": "(Cp)* → CHCHCHCHCH*", "times": "2", "values": "as above"}, {"step": "CHCHCHCHCH* → CHCHCCHCH* + H*", "times": "2", "values": "as above"}, {"step": "CHCHCCHCH* → CHCHCCH* + CH*", "times": "2", "rev-vdW-DF2": [-0.7, 0.56, 7.8, 8.7, 9.4], "r²SCAN+rVV10": [-0.83, 0.51, 8.3, 9.2, 9.8], "optB88-vdW": [-0.64, 0.67, 6.5, 7.7, 8.6], "RPBE": [-0.72, 0.61, 7.2, 8.2, 9.0], "bonds_at_the_saddle": "C–C 1.90 Å", "log10_prefactor": 13.6}, {"step": "CHCHCCH* → C2H2* + CHC*", "times": "2", "rev-vdW-DF2": [-0.95, 0.41, 8.9, 9.6, 10.1], "r²SCAN+rVV10": [-1.09, 0.4, 9.0, 9.7, 10.2], "optB88-vdW": [-0.95, 0.46, 8.4, 9.2, 9.8], "RPBE": [-0.97, 0.46, 8.4, 9.2, 9.8], "bonds_at_the_saddle": "C–C 1.85 Å", "log10_prefactor": 13.2}, {"step": "C2H2* → CHC* + H*", "times": "2", "values": "as above"}, {"step": "CHC* → C2* + H*", "times": "4", "values": "as above"}, {"step": "CH* → C* + H*", "times": "2", "values": "as above"}, {"step": "2 C* → C2*", "rev-vdW-DF2": [-0.13, 1.65, -4.3, -1.3, 0.9], "r²SCAN+rVV10": [-0.1, 1.72, -5.0, -1.9, 0.4], "optB88-vdW": [-0.21, 1.57, -3.5, -0.6, 1.4], "RPBE": [-0.35, 1.39, -1.5, 1.1, 2.8], "bonds_at_the_saddle": "C–C 2.06 Å", "log10_prefactor": 13.2}, {"step": "2 H* → H2*, with no saddle by assumption", "times": "5", "values": "as above"}, {"step": "H2* → H2(g)", "times": "5", "values": "as above"}, {"step": "Mo* → Mo(s)", "values": "as above"}]}, "by_thermodynamics": {"about": "Each reactant's most favourable overall reaction by itself or with the film, whatever its rate, among the calculated solids and this network's gases, by rev-vdW-DF2's free energy at 300 °C.", "MoCp2Cl2": {"reaction": "20 Mo(s) + MoCp2Cl2(g) → MoCl2(s) + 10 Mo2C(s) + 5 H2(g)", "electronic energy, and free energy at 200, 300 and 400 °C with each gas at 1 bar, in eV": {"rev-vdW-DF2": [-7.6, -10.96, -11.37, -11.82], "r²SCAN+rVV10": [-6.67, -10.02, -10.44, -10.88], "optB88-vdW": [-7.22, -10.58, -10.99, -11.44], "RPBE": [-4.58, -7.94, -8.35, -8.8]}, "agreement": "The functionals agree on the sign at 300 °C, where they differ by up to 3.02 eV, or 29% of its mean size."}, "N2H4": {"reaction": "4 Mo(s) + N2H4(g) → 2 Mo2N(s) + 2 H2(g)", "electronic energy, and free energy at 200, 300 and 400 °C with each gas at 1 bar, in eV": {"rev-vdW-DF2": [-2.49, -3.43, -3.52, -3.62], "r²SCAN+rVV10": [-2.29, -3.23, -3.32, -3.42], "optB88-vdW": [-2.59, -3.53, -3.63, -3.73], "RPBE": [-1.28, -2.22, -2.32, -2.42]}, "agreement": "The functionals agree on the sign at 300 °C, where they differ by up to 1.31 eV, or 41% of its mean size."}}, "decomposition_in_the_gas": {"method": "Single points in Gaussian bases in our DFT code, on PBE0-D3(BJ) structures, for the single steps that a search with the learned potential OrbMol-v2 found likeliest. Saddles have transition-state theory's rates, and bonds that break without one a ceiling, from rejoining at every collision. The rates are for 10 Pa of the vapour in 100 Pa of N2, and are forward ones alone, so less is lost where the products rejoin. Surfaces, chains and routes of several steps aren't counted, and can be far faster. Against 5 measured rates of silanes' and aluminium alkyls' eliminations at high pressure, the rates were off by a mean factor of 18.1 in ωB97M-V, 19.8 in PBE0-D3(BJ) and 86.0 in r²SCAN-D4. As free-energy barriers, in ωB97M-V, 8 differences between them of over 0.2 eV (0.68 on average) were 29% off, and 100% had the right sign. So ωB97M-V missed our pass mark (tenfold, with differences under 50% off and 85% right in sign). No transition metal's rate was checked, nor the slowing at low pressure. These rates aren't in the simulation.", "MoCp2Cl2": {"fastest_at_400_°C": "MoCp2Cl2 → MoCpCl2 + Cp", "doubts": ["Some of these results are doubtful; see the notes after them."], "log10 of a ceiling on the calculated channels' forward rate per second at 200, 300 and 400 °C": {"ωB97M-V": [-5.4, -0.6, 2.7], "PBE0-D3(BJ)": [-4.4, 0.2, 3.4], "r²SCAN-D4": [-3.2, 1.2, 4.1], "ωB97M(2)": [-11.5, -5.7, -1.6], "CCSD(T)": [-9.3, -3.8, 0.0]}, "notes_on_the_results": {"doubts": ["The fastest channel, MoCp2Cl2 → MoCpCl2 + Cp, needs a change of spin, so its real rate may be lower by many powers of ten.", "ωB97M-V's energy of MoCp2Cl2 → MoCpCl2 + Cp is 35 kJ/mol below CCSD(T)'s 307 (both electronic), so the main value is unsure.", "The energy of MoCp2Cl2 → MoCpCl2 + Cp by ωB97M(2) lies 56 kJ/mol outside the other functionals' 252 to 272 (all electronic). Either side may be wrong."]}}, "N2H4": {"fastest_at_400_°C": "N2H4 → 2 NH2", "doubts": ["The total lacks N2H4 → NHNH + H2, which has no rate but may be faster."], "log10 of a ceiling on the calculated channels' forward rate per second at 200, 300 and 400 °C": {"ωB97M-V": [-16.7, -11.6, -8.0], "PBE0-D3(BJ)": [-16.1, -11.1, -7.6], "r²SCAN-D4": [-13.5, -9.0, -5.9], "ωB97M(2)": [-16.8, -11.7, -8.1], "CCSD(T)": [-15.6, -10.7, -7.3]}}}}, "simulated_growth": {"about": "Simulated every 25 °C. Growth is the metal's atoms a nm² in the last cycle, and counts from 0.15. It's unlimited, as in chemical vapour deposition, if it's over 30 or if a dose of the precursor by itself still deposits over a quarter as much after 200 to 1,900 s of it, on the shared steps, which lack any traps or routes that this cycle's add. That deposit may then still be changing, by tenfold or more. What one reactant deposits otherwise is named at about that share, and etching is a net loss of the metal. Such rates assume an endless supply of gas. Self-limited growth needn't be saturated, since the cycle may clear the residues that stop a reactant by itself. A window is where growth is self-limited, the metal's share of the deposit is within 9 at.% of the film's, the precursor doesn't go on depositing with its residues, and no foreign solid is named. One is named only if it's favoured at the end of every dose (in unlimited growth, of the precursor's), among the elements and the incomplete set of compounds, nearly all binary, that were calculated. The face also has to hold over one atom a nm² of each of its foreign elements, even if only in whole ligands, so a solid may be favoured within a window too. Of several, the one that gains most for each of its atoms is named, though another may be more stable. All four functionals put every checked deposition from a halide, a carbonyl or RuO4 too far uphill, by about half of its enthalpy's mean size, so a lack of growth, or etching, may be false even where they agree.", "doubt": "As the precursor lands, a ligand already lets go of much of its hold on the metal, so its binding includes that, and its first barriers aren't those of the whole molecule. Whether a search finds such a form is partly chance, and can make similar precursors' binding differ by over 2 eV. The precursor's carbon has no sink in the model's main runs, so any that stays shuts the face, and limits the growth by assumption. A lack of deposition by the precursor alone, or a window's upper end, is therefore no sign that it's stable. In the other limit, if its carbon can also become graphite with no barrier, which may be too easy, the precursor alone first goes on depositing at 400 °C in rev-vdW-DF2. Only bare C atoms and chains become graphite, so any other fragments can jam the face, and delay that by over 100 K. Near or below the simulated amounts of NH* and N*, DFT's layers rebuild the face or react, so their saturation is unsure, and a real face may go on reacting.", "rev-vdW-DF2": {"outcomes": {"50 to 400 °C": "no growth of Mo, with solid C favoured", "425 °C": "no growth of Mo, with solid MoN favoured", "450 °C": "no growth of Mo, with solid Mo2N favoured", "475 °C": "no growth of Mo", "500 to 650 °C": "self-limited growth, with solid MoC favoured"}, "°C": [100, 150, 200, 250, 300, 350, 400], "Mo in a cycle": [0, 0, 0, 0, 0, 0.017, 0.053], "Mo from the precursor alone, with no sink for its carbon": [0, 0, 0, 0, 0, 0, 0], "Mo from the precursor alone, if its residues can form solids, and its carbon graphite, with no barrier": [0, 0.0066, 0.015, 0, 0.0098, 0.058, 0.26], "C left in broken ligands by its first dose": [11, 12, 12, 12, 12, 11, 11], "at_400_°C_where_the_cycles_give_no_growth": {"left_on_each_nm2": {"N*": 9.4, "Cl*": 7.4, "CN*": 0.68, "C2*": 0.41}}}, "r²SCAN+rVV10": {"outcomes": {"50 to 350 °C": "no growth of Mo, with solid C favoured", "375 to 400 °C": "no growth of Mo, with solid MoC favoured", "425 to 450 °C": "no growth of Mo, with solid C favoured", "475 to 650 °C": "self-limited growth, with solid MoC favoured"}, "°C": [100, 150, 200, 250, 300, 350, 400], "Mo in a cycle": [0, 0, 0, 0, 0, 0, 0.012], "Mo from the precursor alone, with no sink for its carbon": [0, 0, 0, 0, 0, 0, 0], "Mo from the precursor alone, if its residues can form solids, and its carbon graphite, with no barrier": [0.015, 0, 0.018, 0.13, 2.2, 16, 49], "C left in broken ligands by its first dose": [12, 12, 12, 12, 12, 12, 11], "at_400_°C_where_the_cycles_give_no_growth": {"left_on_each_nm2": {"N*": 11, "CN*": 6.3, "Cl*": 0.66, "C2*": 0.28}, "most_limiting_step": "HCN* → HCN(g), in the dose and purge of N2H4. Its barrier on the bare face is 3.65 eV. Made ten times faster both ways, it raises the growth a few cycles later from 0.012 to 0.077, the most of 33 tried that pile up no residue. Over the last 20 of 200 more cycles the mean growth is 0.074 with that haste, and 0.012 without."}}, "optB88-vdW": {"outcomes": {"50 to 375 °C": "no growth of Mo, with solid C favoured", "400 to 425 °C": "no growth of Mo, with solid MoN favoured", "450 °C": "no growth of Mo, with solid MoC favoured", "475 to 600 °C": "self-limited growth, with solid MoC favoured", "625 to 650 °C": "self-limited growth, with solid Mo2C favoured"}, "°C": [100, 150, 200, 250, 300, 350, 400], "Mo in a cycle": [0, 0, 0, 0, 0.01, 0.023, 0.055], "Mo from the precursor alone, with no sink for its carbon": [0, 0, 0, 0, 0, 0, 0], "Mo from the precursor alone, if its residues can form solids, and its carbon graphite, with no barrier": [0.011, 0, 0.01, 0, 0.0076, 0.042, 0.18], "earlier_cycles_that_did_grow_where_the_last_doesn't,_if_ten_or_more": {"400 °C": 11}, "C left in broken ligands by its first dose": [11, 12, 12, 11, 11, 11, 11], "at_400_°C_where_the_cycles_give_no_growth": {"left_on_each_nm2": {"N*": 8.6, "Cl*": 7.8, "CN*": 0.27, "C*": 0.17}}}, "RPBE": {"outcomes": {"50 to 500 °C": "no growth of Mo, with solid C favoured", "525 °C": "no growth of Mo, with solid Mo2C favoured", "550 to 650 °C": "self-limited growth, with solid Mo2C favoured"}, "°C": [100, 150, 200, 250, 300, 350, 400], "Mo in a cycle": [0, 0, 0, 0, 0, 0, 0], "Mo from the precursor alone, with no sink for its carbon": [0, 0, 0, 0, 0, 0, 0], "Mo from the precursor alone, if its residues can form solids, and its carbon graphite, with no barrier": [0, 0, 0, 0, 0, 0.0073, 0.057], "C left in broken ligands by its first dose": [10, 9.9, 10, 9.6, 9.0, 9.0, 9.2], "at_400_°C_where_the_cycles_give_no_growth": {"left_on_each_nm2": {"N*": 8.0, "C2*": 5.2, "C*": 0.97, "Cl*": 0.38}, "most_limiting_step": "CN* + H* → HCN*, in the dose and purge of N2H4. Its barrier on the bare face is 1.24 eV. Made ten times faster both ways, it raises the growth a few cycles later from 0.0043 to 0.012, the most of 31 tried that pile up no residue. Over the last 20 of 200 more cycles the mean growth is 0.01 with that haste, and 0.0043 without."}}, "rev-vdW-DF2, if every adsorbate crowds every other": {"50 to 400 °C": "no growth of Mo, with solid C favoured", "425 °C": "no growth of Mo, with solid MoN favoured", "450 to 500 °C": "no growth of Mo, with solid C favoured", "525 to 550 °C": "self-limited growth, with solid C favoured", "575 to 650 °C": "self-limited growth"}, "rev-vdW-DF2, if a metal atom can join or leave the film with one halogen, as at a kink": {"50 to 375 °C": "no growth of Mo, with solid C favoured", "400 to 425 °C": "no growth of Mo, with solid MoN favoured", "450 °C": "no growth of Mo, with solid Mo2N favoured", "475 °C": "no growth of Mo, with solid MoC favoured", "500 to 650 °C": "self-limited growth, with solid MoC favoured"}}, "one_simulated_cycle": {"about": "Cycle 66 of rev-vdW-DF2's simulation at 500 °C, on each nm². Only the largest amounts are given.", "doses": [{"dose": "MoCp2Cl2", "gases_given_off_less_taken_up": {"H2(g)": 1.6, "MoCp2Cl2(g)": -0.32, "N2(g)": 0.14, "MoCl4(g)": 0.13, "HCl(g)": 0.011}, "left_after_its_purge": {"N*": 7.5, "Cl*": 5.6, "C2*": 2.4, "C*": 0.71}}, {"dose": "N2H4", "gases_given_off_less_taken_up": {"H2(g)": 110, "N2H4(g)": -54, "N2(g)": 53, "HCN(g)": 3.1, "HCl(g)": 0.087}, "left_after_its_purge": {"N*": 7.8, "Cl*": 5.5, "C*": 0.79, "C2*": 0.76}}]}, "simulated_window_up_to_400_°C": {"rev-vdW-DF2": "none", "r²SCAN+rVV10": "none", "optB88-vdW": "none", "RPBE": "none", "agreement": "No functional has one.", "rev-vdW-DF2, if every adsorbate crowds every other": "none", "rev-vdW-DF2, if the steps whose tops weren't found have no barrier": "none", "rev-vdW-DF2, if a metal atom can join or leave the film with one halogen, as at a kink": "none"}}